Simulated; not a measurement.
{"formula": "Ag2MgSnTe4", "space_group": "I-4", "property": "Mössbauer parameters", "of": {"nucleus": "119Sn"}, "method": {"name": "r²SCAN+rVV10", "program": "dft", "known_error": "In our tests its isomer shifts missed 27 measured ones by 0.12 mm/s on average, and its splittings were typically a quarter off, and too large for tin(II)."}, "notes": ["The parameters are for atoms at rest. The splitting has the sign of eQVzz, for the excited nucleus's tabulated quadrupole moment Q of −132 mb (Stone, IAEA, INDC(NDS)-0833, 2021).", "The isomer shift is against CaSnO₃ or SnO₂, from the density at the nucleus by a straight line that is fitted to measured shifts. How well it ranks similar crystals hasn't been tested.", "Spin–orbit coupling is left out, which can move the gradients at and beside Sn and Te. In our tests it moved some heavy elements' by next to nothing, and Bi's in Bi₂Se₃ by over half.", "The remaining notes are on the crystal's structure and ground state.", "r²SCAN+rVV10 puts Cu's and Ag's filled d levels too high, so such a compound's gap is typically 0.6 to 1.1 eV too narrow, and can close.", "With spin–orbit coupling a gap in r²SCAN+rVV10 is usually too narrow, so it needn't be nearer the real one than the gap without."], "structure": {"cell": {"a": 6.453, "c": 12.692}, "sites": [["Ag", "2a", 0, 0, 0], ["Ag", "2c", 0, 0.5, 0.25], ["Mg", "2b", 0, 0, 0.5], ["Sn", "2d", 0, 0.5, 0.75], ["Te", "8g", 0.2482, 0.25, 0.8759]], "relaxed_in": "r²SCAN+rVV10", "starting_structure": "a calculated one from the Alexandria database"}, "values": {"sites": {"Sn": {"isomer_shift_mm_per_s": 1.91, "quadrupole_splitting_mm_per_s": 0.02, "Vzz_1e21_V_per_m2": -0.27, "asymmetry": 0, "Vzz_axis": "along c"}}}, "ground_state": {"method": "r²SCAN+rVV10", "program": "dft", "energy_above_hull_meV_per_atom": 35, "magnetic_order": "none"}, "notes_on_the_results": {"notes": ["By Löwdin's projections, Sn's valence shell holds 1.39 s and 2.22 p electrons, of which the p orbital along the axis of Vzz holds 0.75 electrons, and the two across it 0.74 each on average. These counts move charge from anions to cations, so they compare only between sites with like neighbours, and to about 0.03 electron. So small an imbalance says little about the gradient. In a few test crystals an s electron was worth about +3.6 mm/s of shift, and a p electron −0.4."]}, "run_times": {"this_property": ["r²SCAN+rVV10 single point with electric field gradients (8 atoms, 128 k-points): 35 s on 4 vCPUs (AMD EPYC).", "r²SCAN+rVV10 single point (8 atoms, 128 k-points): 46 s on 4 vCPUs (AMD EPYC).", "Together these used 5.4 vCPU-minutes."]}}